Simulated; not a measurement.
{"series": "Cu adatoms on free-standing monolayers", "what_changes": "the monolayer", "about": "These values are gathered from the members' own records, and the series may have further members that aren't given here. A pair of members is compared in the methods that have both. The methods disagree on it if two put it in opposite orders, each by more than any stated margin, and it's otherwise too close to tell if one is within that margin. Signs are counted likewise. A percentage is null where the mean size is within the margin. Agreement between methods doesn't show that they're right.", "quantities": [{"quantity": "barrier for hopping, in the easiest direction, in eV", "methods_and_checks": ["Plane-wave PAW in the DFT code. Sites and paths were searched on a learned potential that was corrected to each member's first method, and were converged in every semilocal one, while any hybrid's values are single points. A barrier for hopping is the highest saddle on the lowest route that was found from the adatom's lowest site to a copy of it, less that site's energy. On flat faces, mostly of metals, r²SCAN+rVV10's barriers have a median error of 26% against 87 measurements, which misses our mark of 20%. Only 9 of them weren't on metals."], "members": [{"member": "graphene", "r²SCAN+rVV10": 0.004, "rev-vdW-DF2": 0.007, "PBEsol": 0.013}, {"member": "monolayer 1T-HfSe₂", "note": "Its own record lists a doubt.", "r²SCAN+rVV10": 0.595, "rev-vdW-DF2": 0.536, "PBEsol": 0.688, "HSE06": 0.449}, {"member": "monolayer 1T-HfS₂", "note": "Its own record lists a doubt.", "r²SCAN+rVV10": 0.521, "rev-vdW-DF2": 0.453, "PBEsol": 0.615, "HSE06": 0.38}, {"member": "monolayer 1T-PtSe₂", "note": "Its own record lists a doubt.", "r²SCAN+rVV10": 0.191, "rev-vdW-DF2": 0.131, "PBEsol": 0.159, "HSE06": 0.137}, {"member": "monolayer 1T-PtS₂", "note": "Its own record lists a doubt.", "r²SCAN+rVV10": 0.26, "rev-vdW-DF2": 0.194, "PBEsol": 0.228, "HSE06": 0.213}, {"member": "monolayer 1T-SnS₂", "note": "Its own record lists a doubt.", "r²SCAN+rVV10": 0.66, "rev-vdW-DF2": 0.556, "PBEsol": 0.545, "HSE06": 0.644}, {"member": "monolayer 1T-ZrS₂", "note": "Its own record lists a doubt.", "r²SCAN+rVV10": 0.586, "rev-vdW-DF2": 0.518, "PBEsol": 0.682, "HSE06": 0.433}, {"member": "monolayer MoSe₂", "r²SCAN+rVV10": 0.329, "rev-vdW-DF2": 0.206, "PBEsol": 0.326, "HSE06": 0.223}, {"member": "monolayer MoS₂", "r²SCAN+rVV10": 0.324, "rev-vdW-DF2": 0.222, "PBEsol": 0.337, "HSE06": 0.236}, {"member": "monolayer MoTe₂", "note": "Its own record lists a doubt.", "r²SCAN+rVV10": 0.386, "rev-vdW-DF2": 0.219, "PBEsol": 0.333, "HSE06": 0.287}, {"member": "monolayer WSe₂", "r²SCAN+rVV10": 0.242, "rev-vdW-DF2": 0.139, "PBEsol": 0.265, "HSE06": 0.089}, {"member": "monolayer WS₂", "r²SCAN+rVV10": 0.253, "rev-vdW-DF2": 0.16, "PBEsol": 0.286, "HSE06": 0.108}, {"member": "monolayer h-BN", "r²SCAN+rVV10": 0.147, "rev-vdW-DF2": 0.093, "PBEsol": 0.127, "HSE06": 0.075}], "agreement": {"margin": 0.02, "all methods": {"on_each_member's_sign": {"agree": 12, "disagree": 0, "too_close_to_tell": 1}, "on_each_pair's_order": {"agree": 64, "disagree": 7, "too_close_to_tell": 7}}, "rev-vdW-DF2 against r²SCAN+rVV10": {"on_each_member's_sign": {"agree": 12, "disagree": 0, "too_close_to_tell": 1}, "on_each_pair's_order": {"agree": 68, "disagree": 0, "too_close_to_tell": 10}, "mean_difference": -0.0818, "mean_absolute_difference_as_percent_of_the_mean_size": 23.8, "mean_absolute_difference_in_changes_between_members_as_percent_of_their_mean_size": 19.8}, "PBEsol against r²SCAN+rVV10": {"on_each_member's_sign": {"agree": 12, "disagree": 0, "too_close_to_tell": 1}, "on_each_pair's_order": {"agree": 68, "disagree": 3, "too_close_to_tell": 7}, "mean_difference": 0.00815, "mean_absolute_difference_as_percent_of_the_mean_size": 13.7, "mean_absolute_difference_in_changes_between_members_as_percent_of_their_mean_size": 31.3}, "HSE06 against r²SCAN+rVV10": {"on_each_member's_sign": {"agree": 12, "disagree": 0}, "on_each_pair's_order": {"agree": 57, "disagree": 2, "too_close_to_tell": 7}, "mean_difference": -0.102, "mean_absolute_difference_as_percent_of_the_mean_size": 27.1, "mean_absolute_difference_in_changes_between_members_as_percent_of_their_mean_size": 27.1}}}, {"quantity": "adsorption energy, in eV", "methods_and_checks": ["Plane-wave PAW in the DFT code. Sites and paths were searched on a learned potential that was corrected to each member's first method, and were converged in every semilocal one, while any hybrid's values are single points. An adsorption energy is from the clean slab and the free atom, and is negative where the atom binds. Against 26 measured adsorption energies of metal atoms, nearly all on metals, r²SCAN+rVV10's median error is 26% (0.53 eV; always guessing the measured median gives 15%), and it binds too strongly in 21. That misses our mark of 10%."], "members": [{"member": "graphene", "r²SCAN+rVV10": -0.622, "rev-vdW-DF2": -0.409, "PBEsol": -0.549}, {"member": "monolayer 1T-HfSe₂", "note": "Its own record lists a doubt.", "r²SCAN+rVV10": -2.899, "rev-vdW-DF2": -2.58, "PBEsol": -3.264, "HSE06+D3(BJ)": -2.49}, {"member": "monolayer 1T-HfS₂", "note": "Its own record lists a doubt.", "r²SCAN+rVV10": -2.921, "rev-vdW-DF2": -2.585, "PBEsol": -3.283, "HSE06+D3(BJ)": -2.435}, {"member": "monolayer 1T-PtSe₂", "note": "Its own record lists a doubt.", "r²SCAN+rVV10": -2.131, "rev-vdW-DF2": -1.82, "PBEsol": -2.16, "HSE06+D3(BJ)": -1.757}, {"member": "monolayer 1T-PtS₂", "note": "Its own record lists a doubt.", "r²SCAN+rVV10": -2.256, "rev-vdW-DF2": -1.906, "PBEsol": -2.267, "HSE06+D3(BJ)": -1.781}, {"member": "monolayer 1T-SnS₂", "note": "Its own record lists a doubt.", "r²SCAN+rVV10": -3.172, "rev-vdW-DF2": -2.93, "PBEsol": -3.353, "HSE06+D3(BJ)": -2.664}, {"member": "monolayer 1T-ZrS₂", "note": "Its own record lists a doubt.", "r²SCAN+rVV10": -3.283, "rev-vdW-DF2": -2.92, "PBEsol": -3.609, "HSE06+D3(BJ)": -2.757}, {"member": "monolayer MoSe₂", "r²SCAN+rVV10": -1.617, "rev-vdW-DF2": -1.25, "PBEsol": -1.628, "HSE06+D3(BJ)": -1.382}, {"member": "monolayer MoS₂", "r²SCAN+rVV10": -1.78, "rev-vdW-DF2": -1.4, "PBEsol": -1.797, "HSE06+D3(BJ)": -1.463}, {"member": "monolayer MoTe₂", "note": "Its own record lists a doubt.", "r²SCAN+rVV10": -1.753, "rev-vdW-DF2": -1.355, "PBEsol": -1.747, "HSE06+D3(BJ)": -1.614}, {"member": "monolayer WSe₂", "r²SCAN+rVV10": -1.32, "rev-vdW-DF2": -1.009, "PBEsol": -1.381, "HSE06+D3(BJ)": -1.053}, {"member": "monolayer WS₂", "r²SCAN+rVV10": -1.448, "rev-vdW-DF2": -1.121, "PBEsol": -1.517, "HSE06+D3(BJ)": -1.093}, {"member": "monolayer h-BN", "r²SCAN+rVV10": -0.575, "rev-vdW-DF2": -0.36, "PBEsol": -0.477, "HSE06+D3(BJ)": -0.244}], "agreement": {"margin": 0.02, "all methods": {"on_each_member's_sign": {"agree": 13, "disagree": 0}, "on_each_pair's_order": {"agree": 75, "disagree": 2, "too_close_to_tell": 1}}, "rev-vdW-DF2 against r²SCAN+rVV10": {"on_each_member's_sign": {"agree": 13, "disagree": 0}, "on_each_pair's_order": {"agree": 76, "disagree": 0, "too_close_to_tell": 2}, "mean_difference": 0.318, "mean_absolute_difference_as_percent_of_the_mean_size": 16.0, "mean_absolute_difference_in_changes_between_members_as_percent_of_their_mean_size": 6.5}, "PBEsol against r²SCAN+rVV10": {"on_each_member's_sign": {"agree": 13, "disagree": 0}, "on_each_pair's_order": {"agree": 77, "disagree": 0, "too_close_to_tell": 1}, "mean_difference": -0.0965, "mean_absolute_difference_as_percent_of_the_mean_size": 6.2, "mean_absolute_difference_in_changes_between_members_as_percent_of_their_mean_size": 16.8}, "HSE06+D3(BJ) against r²SCAN+rVV10": {"on_each_member's_sign": {"agree": 12, "disagree": 0}, "on_each_pair's_order": {"agree": 64, "disagree": 2}, "mean_difference": 0.368, "mean_absolute_difference_as_percent_of_the_mean_size": 17.6, "mean_absolute_difference_in_changes_between_members_as_percent_of_their_mean_size": 14.3}}}]}